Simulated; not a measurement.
{"material": "amorphous Ti₅₉Al₁₈Zr₁₈Si₅ oxide", "nominal_atomic_percent": {"Al": 6.19, "O": 65.64, "Si": 1.72, "Ti": 20.27, "Zr": 6.19}, "how_its_cells_were_made": "The learned potential PET-MAD-S 1.6 cooled 6 melts of about 99 atoms (starting temperature 2700 to 3500 K) at 60 to 77 K/ps, with its pressure corrected to DFT's, to 45% of their starting temperature, and then to 300 K in a few ps. VASP, in r²SCAN+rVV10 without spin, then relaxed each glass's atoms and volume at 0 K. Springs kept the hot anions from pairing. So fast a quench leaves more disorder than a real glass has, and the composition may really crystallise or unmix.", "cell": "Number 1 of 6. One cell's values scatter about the glass's.", "atoms_in_the_cell": {"Al": 6, "O": 65, "Si": 2, "Ti": 20, "Zr": 6}, "structure": {"method": "A learned potential's quench, last relaxed in r²SCAN+rVV10 by our DFT code.", "cubic_cell_side_angstrom": 10.509, "positions_angstrom": {"Al": [[6.47, 4.11, 8.23], [7.54, 6.58, 6.12], [3.82, 4.83, 9.93], [3.09, 8.62, 1.13], [4.71, 10.38, 9.32], [2.34, 0.84, 0.07]], "O": [[7.5, 0.52, 3.33], [1.77, 3.71, 2.66], [0.29, 6.05, 2.0], [6.81, 6.82, 10.35], [7.33, 2.49, 7.81], [9.43, 8.39, 2.16], [3.31, 7.91, 5.49], [9.51, 9.8, 9.31], [9.69, 2.37, 9.18], [0.79, 0.21, 1.02], [5.14, 0.97, 7.81], [4.19, 4.12, 1.09], [1.27, 2.34, 0.21], [1.34, 0.47, 8.99], [2.58, 1.85, 7.08], [0.98, 6.45, 5.89], [7.02, 9.15, 1.28], [8.64, 1.25, 0.69], [5.87, 0.78, 10.49], [5.23, 3.51, 6.88], [6.88, 1.03, 5.66], [5.42, 8.68, 9.11], [10.0, 3.85, 0.82], [2.02, 4.24, 5.44], [4.28, 5.78, 6.2], [8.74, 7.81, 7.44], [9.19, 2.55, 3.03], [4.83, 10.13, 4.25], [10.35, 0.21, 3.22], [3.69, 1.61, 9.62], [0.36, 3.58, 7.33], [5.19, 3.67, 9.38], [4.08, 4.83, 3.85], [9.85, 5.0, 4.12], [0.81, 2.04, 4.41], [6.77, 5.81, 7.67], [3.2, 1.54, 1.56], [1.43, 8.15, 0.73], [0.08, 5.64, 9.22], [8.85, 7.17, 4.98], [6.84, 5.35, 4.95], [0.61, 9.09, 7.14], [0.52, 8.19, 4.02], [5.66, 1.53, 2.23], [6.38, 3.11, 4.15], [7.38, 10.33, 7.88], [3.47, 9.45, 7.74], [9.11, 5.35, 6.87], [7.93, 4.35, 9.38], [9.28, 7.23, 10.46], [2.22, 5.41, 0.31], [8.85, 3.03, 5.48], [4.46, 7.55, 0.99], [9.65, 1.02, 6.85], [2.78, 3.99, 8.72], [4.42, 6.36, 9.18], [2.5, 6.49, 3.28], [6.26, 7.88, 6.17], [2.24, 0.06, 5.39], [3.4, 9.88, 10.5], [7.3, 3.72, 1.57], [2.54, 9.31, 2.68], [9.2, 9.62, 5.53], [8.06, 6.24, 2.52], [4.08, 2.21, 4.67]], "Si": [[6.64, 1.1, 7.25], [5.3, 7.4, 10.12]], "Ti": [[1.99, 10.33, 7.33], [0.52, 9.31, 2.39], [9.22, 2.69, 7.24], [9.7, 6.76, 3.32], [8.45, 3.22, 0.31], [0.63, 6.56, 0.36], [3.22, 9.41, 4.43], [3.97, 2.65, 8.04], [2.36, 2.36, 5.25], [10.22, 0.73, 9.99], [7.95, 7.6, 1.2], [4.63, 2.23, 0.83], [2.86, 4.97, 2.24], [5.29, 4.32, 5.13], [10.33, 8.14, 5.7], [2.82, 6.0, 5.01], [7.08, 0.45, 1.43], [5.73, 1.24, 4.09], [0.08, 4.84, 5.84], [9.0, 9.67, 7.53]], "Zr": [[4.7, 7.59, 7.15], [7.97, 4.16, 3.46], [8.58, 6.22, 8.8], [0.84, 3.77, 9.37], [9.04, 1.05, 4.64], [0.49, 2.2, 2.28]]}}, "density": {"method": "The volume that VASP's r²SCAN+rVV10 gave after the learned potential's quench.", "known_error": "It was 4% from the measured density (root mean square) in 45 oxide glasses and dense films.", "g_per_cm3": 3.95}, "thermal_conductivity": {"method": "Calculated by the harmonic theory of Allen and Feldman, in r²SCAN+rVV10 without spin, by our plane-wave PAW DFT code. That relaxed the cell's atoms again at its volume, to 0.003 eV/Å, and found its force constants by perturbation theory, at 500 eV and Γ. They were interpolated to 4×4×4 wavevectors, with the long-ranged forces of the Born charges. A mode's diffusivity sums its couplings to the others by the heat flux, and we gave that sum's delta function a Gaussian's standard deviation of 1.3 meV, which is four spacings of the lower half of the modes. The modes have Bose–Einstein statistics, and the structure is frozen at every temperature. Anharmonicity, the long free paths of sound waves, any electrons' heat and a film's interfaces are left out.", "known_error": "It usually reads low, and it failed its check on films. For about 55 bulk oxide glasses at room temperature, it gave a median 0.8 of the measured value, and 0.65 to 1.1 for eight in ten. About a quarter of those were measured as diffusivities, which we multiplied by our own heat capacities. For 19 oxide and nitride films the median was 0.8 too, but that range was 0.5 to 1.6, and it predicted the changes between one laboratory's films no better than assuming none. In–Zn and In–Ga–Zn oxides read 0.45 to 0.75, and no oxide of Hf or Zr could be checked. Other temperatures are nearly unchecked, and the cold values can be much lower still, as Si₃N₄'s was at 100 K.", "at_300_k_w_per_m_k": 1.14, "along_x_y_and_z_at_300_k_w_per_m_k": [1.15, 1.12, 1.16], "by_temperature_w_per_m_k": {"100 K": 0.496, "150 K": 0.739, "200 K": 0.919, "250 K": 1.05, "300 K": 1.14, "400 K": 1.26, "500 K": 1.33, "600 K": 1.37}}, "dielectric_response": {"method": "Perturbation theory in r²SCAN+rVV10 by our DFT code, on a shifted 2×2×2 mesh, with the ions' part from the harmonic modes at Γ. One soft mode can dominate that part in a cell.", "known_error": "These weren't themselves checked against measurements. In 356 oxide cells both constants were a median 2% above those of a method in VASP, whose static constant erred by about 25% against measured oxides. That one was 1.6 to 1.8 times too high for five of nine films with much La or Zr, and only 0.4 to 0.6 of the four highest measured constants, those of Nb₂O₅, SrTa₂O₆, LaLuO₃ and a bismuth borate.", "electronic_dielectric_constant": 4.59, "static_dielectric_constant": 20.2, "mean_born_charges_e": {"Al": 3.25, "O": -2.41, "Si": 3.64, "Ti": 4.89, "Zr": 5.32}}, "run_times": ["r²SCAN+rVV10 relaxation, perturbation theory with a field and Allen–Feldman sums in our DFT code (99 atoms): 488 s on 16 vCPUs (AMD EPYC)."]}